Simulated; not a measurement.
{"formula": "LiGaTe2", "space_group": "I-42d", "property": "relaxed structure and ground state", "method": {"name": "revPBE", "program": "dft", "in_general": "The crystal is relaxed with density functional theory in a plane-wave PAW code, using revPBE, a GGA functional, with spin. DFT starts from a learned potential's guess (PET-MAD or PET-OMat) where that lies near the starting structure, and from the starting structure too where the guess goes far. A few collinear magnetic orders are tried wherever a moment survives, and the relaxation keeps the starting symmetry unless such an order lowers it. All this is at 0 K, for perfectly ordered crystals, without zero-point energy, spin–orbit coupling, a Hubbard U or long-range dispersion forces.", "caveats": ["Spin–orbit coupling, which is left out, may narrow this gap. In our tests on 257 tellurides, pooled over methods from PBE and r²SCAN to hybrids and G₀W₀, it took 0.2 eV off the gap in the median, and up to 0.6."]}, "values": {"volume_Å3_per_atom": 31.88, "density_g_per_cm3": 4.32, "formation_energy_eV_per_atom": -0.652, "band_gap_eV": 1.58, "least_direct_gap_eV": 1.58, "magnetic_order": "none"}, "structure": {"cell": {"a": 6.494, "c": 12.094}, "sites": [["Li", "4a", 0, 0, 0], ["Ga", "4b", 0, 0, 0.5], ["Te", "8d", 0.2678, 0.25, 0.125]], "relaxed_in": "revPBE", "starting_structure": "a calculated one from the Materials Project", "before_relaxation": {"space_group": "I-42d", "cell": {"a": 6.357, "c": 11.859}, "sites": [["Li", "4a", 0, 0, 0], ["Ga", "4b", 0, 0, 0.5], ["Te", "8d", 0.2661, 0.25, 0.125]]}}, "notes_on_the_results": {"notes": ["Relaxed LiGaTe₂: space group I-42d, 8 atoms in the primitive cell, 31.88 Å³ per atom, 4.32 g/cm³", "Neighbours: Li has 4 Te at 2.82 Å [LiTe₄ tetrahedron, angles 107 to 115°]. Ga has 4 Te at 2.68 Å [GaTe₄ tetrahedron]. Te has 2 Ga at 2.68 Å and 2 Li at 2.82 Å.", "Formation energy: −0.652 eV per atom, from bcc Li (space group Im-3m), α-Ga (space group Cmce) and trigonal Te (space group P3_121).", "Magnetism: no moments survive from a start with parallel spins.", "Band gap (revPBE): 1.58 eV, direct, at Γ. Spin–orbit coupling, which is left out, may narrow this gap. In our tests on 257 tellurides, pooled over methods from PBE and r²SCAN to hybrids and G₀W₀, it took 0.2 eV off the gap in the median, and up to 0.6."]}, "run_times": {"this_calculation": ["revPBE single point, 2 runs (8 atoms): 7 s (36 k-points, spin-polarised) and 8 s (147 k-points) on 4 vCPUs (AMD EPYC).", "revPBE relaxation (8 atoms, 36 k-points, 6 steps): 8 s on 4 vCPUs (AMD EPYC).", "revPBE single point with band energies, 2 runs (8 atoms, 36 k-points): 6 s (bands at 3 k-points) and 8 s (bands at 39 k-points) on 4 vCPUs (AMD EPYC).", "Together these used 2.5 vCPU-minutes."]}}